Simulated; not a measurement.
{"formula": "Sn4Te2SeS", "space_group": "P2/m", "property": "relaxed structure and formation energy", "method": {"name": "r²SCAN+rVV10", "program": "our DFT code", "known_error": "On compounds with a large volume per atom in our tests, it missed measured formation enthalpies by 0.06 eV per atom and volumes by 1.7% on average. Its competing phases and elements may have used any of our builds. Put on one zero, their energies agreed within 0.13 meV per atom in nine of ten, but about one magnetic run in fifty ended in another state."}, "notes": ["A learned potential took the relaxation's first steps, and DFT finished it. No distortion of lower symmetry was looked for, except any that an order of spins or orbitals brings, so the crystal may be unstable against one.", "The values with spin–orbit coupling rest on a further run, with no atom moved. All the others leave it out. In our tests on six compounds, our DFT code and VASP differed by 0.01 eV per atom on average in the coupling's effect on the formation energy.", "The hull is built from a list of measured and predicted phases of these elements, in the same method. Most of those were relaxed by a learned potential and then loosely by DFT, which in a few left the potential's cell as it was.", "A label such as Sn1 counts that element's sites, in the structure's order.", "Our list of phases has no other structure of this formula, so none was compared.", "Its two gaps alone don't show whether spin–orbit coupling has inverted the bands."], "caution": "Some of these results are doubtful; see the notes after them.", "structure": {"cell": {"a": 7.446, "b": 4.327, "c": 7.492, "beta": 109.6}, "sites": [["Sn", "2m", 0.2706, 0, 0.7518], ["Sn", "2n", 0.273, 0.5, 0.2622], ["Te", "1a", 0, 0, 0], ["Te", "1f", 0, 0.5, 0.5], ["Se", "1e", 0.5, 0.5, 0], ["S", "1g", 0.5, 0, 0.5]], "relaxed_in": "r²SCAN+rVV10", "before_relaxation": {"source": "a calculated one from the Alexandria database", "space_group": "P2/m", "cell": {"a": 7.545, "b": 4.366, "c": 7.565, "beta": 109.5}, "sites": [["Sn", "2m", 0.2704, 0, 0.7517], ["Sn", "2n", 0.2734, 0.5, 0.2627], ["Te", "1a", 0, 0, 0], ["Te", "1f", 0, 0.5, 0.5], ["Se", "1e", 0.5, 0.5, 0], ["S", "1g", 0.5, 0, 0.5]]}}, "values": {"formation_energy_eV_per_atom": -0.342, "energy_above_hull_meV_per_atom": 50, "cohesive_energy_eV_per_atom": 3.42, "band_gap_eV": 0.0, "states_at_fermi_level_per_eV_per_atom": 0.004, "unenhanced_sommerfeld_coefficient_mJ_per_K2_per_mol_of_atoms": 0.01, "density_g_per_cm3": 6.14, "volume_Å3_per_atom": 28.43, "magnetic_order": "none", "formation_energy_with_spin_orbit_eV_per_atom": -0.33, "band_gap_with_spin_orbit_eV": 0.08, "dimensions_of_bonding": 3, "is_polar": false, "nearest_neighbours_Å": {"Sn–S": 2.94, "Sn–Se": 2.99, "Sn–Te": 3.12}, "neighbours": {"Sn1": "1 S at 2.94 Å, 2 Se at 2.99 Å and 3 Te (2 at 3.12 and 1 at 3.17 Å) [SnSSe₂Te₃ octahedron, angles 87 to 94°]", "Sn2": "2 S at 2.95 Å, 1 Se at 2.99 Å and 3 Te (1 at 3.12 and 2 at 3.16 Å) [SnS₂SeTe₃ octahedron, angles 86 to 94°]", "Te1": "6 Sn (4 at 3.16 and 2 at 3.17 Å)", "Te2": "6 Sn at 3.12 Å", "Se": "6 Sn at 2.99 Å", "S": "6 Sn (2 at 2.94 and 4 at 2.95 Å)"}, "lowest_mixture_of_other_formulas": [{"formula": "SnTe", "space_group": "Fm-3m", "share_of_atoms": 0.5, "formation_energy_eV_per_atom": -0.283, "structure_is_from": "the Materials Project"}, {"formula": "SnS", "space_group": "Pnma", "share_of_atoms": 0.25, "formation_energy_eV_per_atom": -0.522, "structure_is_from": "the Materials Project"}, {"formula": "SnSe", "space_group": "Pnma", "share_of_atoms": 0.25, "formation_energy_eV_per_atom": -0.478, "structure_is_from": "the Materials Project"}], "energy_above_that_mixture_meV_per_atom": 50}, "notes_on_the_results": {"notes": ["The states at the Fermi level are averaged over about 0.1 eV. The mesh of k-points doesn't resolve so few, so they and the Sommerfeld coefficient are only rough.", "Through its 3 Te, 2 Se and 1 S, Sn1 shares edges with 12 Sn, and corners with 6 Sn (Sn–S/Se/Te–Sn 180°). Through its 3 Te, 1 Se and 2 S, Sn2 shares edges with 12 Sn, and corners with 6 Sn (Sn–S/Se/Te–Sn 180°).", "The formation energy is relative to grey Sn, trigonal Te, trigonal Se and orthorhombic S₈.", "No moments survive from a start with parallel spins.", "It has no gap, as the valence and conduction bands overlap, by at least 0.04 eV.", "Its bands, in r²SCAN+rVV10, touch or overlap only slightly, and that functional can close a real gap."]}, "run_times": {"relaxation_and_ground_state": ["The learned potential PET-MAD, first guess at the structure, which DFT may not use (8 atoms): 9 s on 4 vCPUs (AMD EPYC).", "Our DFT code, r²SCAN+rVV10 single point, 2 runs (8 atoms): 15 s (128 k-points, light settings) and 16 s (48 k-points, spin-polarised) on 4 vCPUs (AMD EPYC).", "Our DFT code, r²SCAN+rVV10 single point (8 atoms, 128 k-points, spin-polarised, light settings): 9 s on 16 vCPUs (AMD EPYC).", "Our DFT code, r²SCAN+rVV10 relaxation, 2 runs (8 atoms): 14 s (168 k-points, 6 steps) and 20 s (384 k-points, 5 steps) on 16 vCPUs (AMD EPYC).", "Our DFT code, r²SCAN+rVV10 single point with band energies (8 atoms, 120 k-points, bands at 180 k-points): 11 s on 16 vCPUs (AMD EPYC).", "Our DFT code, r²SCAN+rVV10 single point with band energies, 2 runs (8 atoms, 120 k-points): 15 s (bands at 16 k-points) and 17 s (bands at 23 k-points) on 4 vCPUs (AMD EPYC).", "Our DFT code, r²SCAN+rVV10 single point with density of states (8 atoms, 80 k-points, 640-point k-mesh for the density of states): 24 s on 16 vCPUs (AMD EPYC).", "Our DFT code, r²SCAN+rVV10+SOC single point with density of states (8 atoms, 80 k-points, 640-point k-mesh for the density of states): 91 s on 16 vCPUs (AMD EPYC).", "Our DFT code, r²SCAN+rVV10+SOC single point with band energies, 2 runs (8 atoms, 80 k-points): 12 s (bands at 14 k-points) and 25 s (with a search for the band edges over many further k-points) on 16 vCPUs (AMD EPYC).", "Together these used 60 vCPU-minutes."]}}